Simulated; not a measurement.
{"material": "amorphous Ni₇₅B₂₅", "nominal_atomic_percent": {"B": 25, "Ni": 75}, "how_its_cells_were_made": "The learned potential PET-MAD-S 1.6 cooled 6 melts of about 100 atoms (starting temperature 2400 to 2500 K) at 65 to 69 K/ps, with its pressure corrected to DFT's, to 45% of their starting temperature, and then to 300 K in a few ps. VASP, in r²SCAN at one k-point, with collinear spin from a ferromagnetic start, then relaxed each glass's atoms and volume at 0 K. So fast a quench leaves more disorder than a real glass has, and the composition may really crystallise or unmix.", "cell": "Number 5 of 6. One cell's values scatter about the glass's.", "atoms_in_the_cell": {"B": 24, "Ni": 73}, "structure": {"method": "A learned potential's quench, relaxed in r²SCAN by VASP.", "cubic_cell_side_angstrom": 9.672, "positions_angstrom": {"B": [[7.18, 6.8, 3.6], [6.23, 8.31, 6.31], [5.61, 8.92, 9.32], [2.55, 6.5, 0.61], [2.99, 5.93, 6.76], [4.96, 4.96, 8.89], [8.29, 3.28, 8.19], [3.53, 3.87, 6.07], [2.53, 9.6, 8.8], [0.25, 7.93, 1.7], [9.04, 1.33, 4.68], [6.77, 4.39, 5.56], [7.55, 5.96, 0.0], [0.7, 2.95, 0.74], [5.64, 1.57, 5.76], [3.01, 2.32, 0.78], [8.16, 0.65, 7.63], [0.81, 8.0, 4.88], [2.5, 0.61, 3.19], [0.9, 5.15, 4.34], [7.75, 1.12, 1.21], [7.99, 3.96, 2.59], [0.24, 7.51, 8.01], [3.9, 7.49, 4.07]], "Ni": [[3.58, 1.64, 4.63], [2.3, 0.38, 1.19], [7.55, 9.52, 9.38], [2.5, 3.83, 4.37], [4.68, 9.58, 5.75], [9.56, 0.07, 1.09], [6.58, 2.57, 2.07], [8.48, 5.23, 4.3], [0.16, 3.31, 4.71], [5.75, 1.13, 3.85], [7.89, 0.58, 3.26], [2.02, 2.65, 6.52], [9.09, 1.83, 9.28], [6.14, 7.16, 8.01], [5.99, 0.1, 1.5], [8.91, 5.78, 8.26], [7.9, 8.23, 2.3], [1.56, 5.95, 8.44], [6.89, 6.41, 5.71], [4.12, 8.75, 7.92], [1.97, 7.84, 7.01], [0.59, 3.74, 8.35], [2.51, 5.54, 2.69], [1.97, 1.9, 8.87], [7.55, 2.81, 4.39], [8.74, 7.6, 0.04], [6.07, 8.35, 4.26], [0.36, 4.38, 2.54], [2.22, 6.58, 4.9], [4.2, 1.65, 2.15], [8.53, 4.37, 6.49], [8.08, 5.92, 1.98], [5.16, 3.34, 4.95], [6.3, 4.73, 1.01], [4.3, 3.91, 2.62], [8.58, 4.07, 0.46], [8.36, 8.12, 4.68], [6.71, 2.19, 9.31], [9.29, 2.03, 6.76], [0.64, 6.06, 0.98], [6.82, 4.64, 8.34], [5.21, 6.8, 2.73], [9.61, 6.69, 6.09], [6.3, 7.36, 0.72], [1.89, 2.46, 2.44], [2.27, 7.85, 2.35], [0.2, 9.5, 5.93], [2.57, 8.94, 4.74], [3.83, 6.51, 8.47], [7.42, 0.49, 5.66], [4.19, 9.13, 2.98], [8.11, 8.31, 7.24], [2.21, 4.2, 0.62], [3.98, 8.2, 0.65], [9.09, 2.28, 2.18], [5.09, 5.0, 6.79], [4.37, 2.2, 7.15], [6.1, 0.35, 7.63], [4.28, 5.48, 4.49], [6.83, 2.7, 6.83], [4.29, 0.92, 9.41], [1.34, 1.42, 4.64], [4.63, 3.25, 0.18], [0.27, 6.82, 3.37], [1.41, 4.83, 6.3], [1.54, 8.08, 9.64], [0.5, 9.31, 3.35], [6.36, 4.83, 3.47], [4.2, 5.64, 0.96], [4.39, 7.26, 6.05], [0.39, 9.59, 8.25], [2.5, 0.48, 6.87], [3.18, 4.18, 8.04]]}}, "density": {"method": "The volume that VASP's r²SCAN gave after the learned potential's quench.", "known_error": "Against 31 measured amorphous metals it was 3% high on average, and its root-mean-square error in a change was 9%.", "g_per_cm3": 8.34}}